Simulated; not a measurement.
{"formula": "Ga2AsP", "space_group": "R3m", "property": "Seebeck coefficient against doping and temperature", "of": {"carriers": "holes"}, "method": {"name": "Boltzmann equation at a constant relaxation time, on r²SCAN's bands with spin–orbit coupling", "program": "The DFT code and BoltzTraP2 26.3.1"}, "notes": ["BoltzTraP2 interpolated the bands from 396 k-points that symmetry leaves distinct, and misses further points near the edges by about 1 meV.", "Each mass is that of one parabolic band with as many holes and the same conductivity or Seebeck coefficient.", "The values without an axis are for grains of all orientations side by side.", "While one sign of carrier conducts, the coefficient depends on how the relaxation time changes with energy, and not on its length. The second set of values has scattering in proportion to the density of states, which in doped crystals missed measurements by more, nearly always falling short, and sometimes had the wrong sign.", "Doping only moves the Fermi level in the static crystal's bands, which is crude at 10²¹ per cm³. Phonon drag and polarons are left out, and whether the crystal can be so doped or so heated isn't calculated.", "The remaining notes are on the crystal's structure and ground state.", "The gap in r²SCAN is typically 20 to 30% too narrow, by our tests."], "caution": "Some of these results are doubtful; see the notes after them.", "structure": {"cell": {"a": 3.93, "c": 19.261}, "sites": [["Ga", "3a", 0, 0, 0], ["Ga", "3a", 0, 0, 0.4952], ["As", "3a", 0, 0, 0.6224], ["P", "3a", 0, 0, 0.1226]], "relaxed_in": "r²SCAN", "starting_structure": "a calculated one from the Materials Project"}, "values": {"net_doping_per_cm3": [1e+18, 1e+19, 1e+20, 1e+21], "seebeck_coefficient_microvolt_per_K": {"300 K": [393, 220, 104, 40], "600 K": [544, 352, 187, 76], "900 K": [628, 431, 248, 107]}, "seebeck_coefficient_with_scattering_by_density_of_states_microvolt_per_K": {"300 K": [282, 114, 45, 19], "600 K": [420, 232, 96, 38], "900 K": [506, 312, 148, 57]}, "seebeck_coefficient_by_axis_microvolt_per_K": {"a": {"300 K": [387, 214, 101, 39], "600 K": [537, 345, 181, 74], "900 K": [620, 424, 242, 104]}, "c": {"300 K": [437, 256, 118, 45], "600 K": [581, 386, 211, 84], "900 K": [659, 462, 274, 117]}}, "conductivity_over_relaxation_time_1e18_per_ohm_m_s": {"300 K": [0.077, 0.7, 6.0, 53], "600 K": [0.063, 0.62, 5.8, 53], "900 K": [0.058, 0.58, 5.6, 52]}, "conductivity_over_relaxation_time_by_axis_1e18_per_ohm_m_s": {"a": {"300 K": [0.1, 0.91, 7.4, 60], "600 K": [0.078, 0.77, 7.0, 59], "900 K": [0.07, 0.69, 6.6, 58]}, "c": {"300 K": [0.029, 0.29, 3.2, 41], "600 K": [0.032, 0.32, 3.4, 40], "900 K": [0.035, 0.35, 3.6, 40]}}, "undoped_seebeck_coefficient_microvolt_per_K": {"900 K": -286}, "undoped_seebeck_coefficient_with_scattering_by_density_of_states_microvolt_per_K": {"900 K": -314}, "undoped_seebeck_coefficient_by_axis_microvolt_per_K": {"a": {"900 K": -256}, "c": {"900 K": -386}}, "undoped_conductivity_over_relaxation_time_1e18_per_ohm_m_s": {"900 K": 0.0014}, "undoped_conductivity_over_relaxation_time_by_axis_1e18_per_ohm_m_s": {"a": {"900 K": 0.0016}, "c": {"900 K": 0.00094}}, "undoped_carriers_of_each_sign_per_cm3": {"900 K": 8600000000000000.0}, "fermi_level_below_the_valence_band_top_eV": {"300 K": [-0.04, 0.02, 0.13, 0.38], "600 K": [-0.17, -0.05, 0.1, 0.37], "900 K": [-0.33, -0.15, 0.05, 0.36]}, "conductivity_mass_in_electron_masses": {"300 K": [0.37, 0.4, 0.47, 0.53], "600 K": [0.45, 0.45, 0.49, 0.53], "900 K": [0.48, 0.49, 0.5, 0.54]}, "seebeck_mass_in_electron_masses": {"300 K": [0.46, 0.53, 0.81, 1.4], "600 K": [0.74, 0.77, 0.92, 1.3], "900 K": [0.94, 0.95, 1.0, 1.3]}, "highest_power_factor_over_relaxation_time_1e10_W_per_m_K2_s": {"300 K": 8.8, "600 K": 31, "900 K": 60}, "doping_at_that_power_factor_per_cm3": {"300 K": 8e+20, "600 K": 9e+20, "900 K": 1e+21}, "seebeck_coefficient_at_that_power_factor_microvolt_per_K": {"300 K": 45, "600 K": 82, "900 K": 109}, "with_a_coefficient_of_at_least_100_microvolt_per_K": {"highest_power_factor_over_relaxation_time_1e10_W_per_m_K2_s": {"300 K": 6.6, "600 K": 30}, "doping_at_that_power_factor_per_cm3": {"300 K": 1e+20, "600 K": 5e+20}, "seebeck_coefficient_at_that_power_factor_microvolt_per_K": {"300 K": 101, "600 K": 101}}, "gap_of_these_bands_eV": 1.38}, "ground_state": {"method": "r²SCAN", "program": "dft", "energy_above_hull_meV_per_atom": 10, "magnetic_order": "none"}, "notes_on_the_results": {"notes": ["The bands have a gap of 1.38 eV, against a gap of 1.46 eV without spin–orbit coupling.", "Within 0.3 eV of their top, the valence bands have maxima at Γ (one valley), at Γ (one valley, 0.08 eV lower) and at Γ (one valley, 0.29 eV lower).", "The undoped values hang on the gap, and the coefficient above all on the assumption that electrons and holes have the same relaxation time. At 900 K they hold only for a perfect crystal, since a real one's defects can outnumber so few carriers. At 300 and 600 K the gap is too wide for the sums to give them.", "The highest power factor is sought among the dopings of 10¹⁷ to 10²¹ per cm³ that give the coefficient the carriers' own sign, and leave the Fermi level within 0.5 eV of the gap. At 300 and 600 K its coefficient is under 100 μV/K in size, so the carriers' own conduction of heat would leave a poor thermoelectric.", "The remaining notes are on the crystal's structure and ground state.", "Another structure of this formula, one from Alexandria in space group I-42d, lies 6 meV per atom below the crystal."], "on_the_method": {"known_error": "In our only tests with gaps over 1 eV in r²SCAN, on three oxides and TiCoSb, whose gaps reach 2.2 eV, it fell short of all 14 measured coefficients, typically by a third."}}, "run_times": {"this_property": ["r²SCAN+SOC single point with band energies, 2 runs (4 atoms, 108 k-points): 9 s (bands at 16 k-points) and 10 s (bands at 58 k-points) on 4 vCPUs (AMD EPYC).", "r²SCAN+SOC single point with band energies, 2 runs (4 atoms, 108 k-points): 10 s (bands at 155 k-points) and 19 s (bands at 199 k-points) on 16 vCPUs (AMD EPYC).", "BoltzTraP2, band interpolation and Boltzmann transport (4 atoms, 12 bands, 396 irreducible k-points): 33 s on 4 vCPUs (AMD EPYC).", "BoltzTraP2, band interpolation and search for valleys (4 atoms, 12 bands, 396 irreducible k-points): 35 s on 4 vCPUs (AMD EPYC).", "Together these used 14 vCPU-minutes."]}}